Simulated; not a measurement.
{"material": "YGa₆ on c-BN(001)", "family": "contacts to nitride semiconductors", "design": {"semiconductor": "c-BN", "face": "(001)", "contact": "YGa6"}, "name": "YGa₆ on c-BN(001)", "semiconductor": "c-BN", "semiconductor_face": "(001)", "contact": "YGa6", "contact_structure": "relaxed from COD 1523759", "contact_space_group": "P4/nbm", "spin": "none, so any magnetic order is left out", "terminating_element": null, "segregated_element": null, "method": "Periodic cells of alternating semiconductor and contact, each with two interfaces and its own orientation of the contact, which takes the strain. The learned potential PET-MAD chose each cell's endings and arrangement. Our DFT code then relaxed all but the semiconductor's middle in r²SCAN (PAW, 480 eV). A barrier joins r²SCAN's Fermi level to the bulk's HSE06 band edges through the electrostatic potential in that middle, with spin–orbit coupling in the valence edge. It and the interface energy are means of the cell's two interfaces. The interface energy is against the bulk semiconductor and the strained contact, whose strain energy is the learned potential's, at the chemical potentials given, which are in the middle of any range that is left free, and against the pure element for any added atoms. That with no reservoir has each cell at the potentials that favour it least, of those that the two crystals allow. A relaxation has settled once its forces are under 0.12 eV/Å and the next step promises under 0.03 eV, or once they are under 0.35 eV/Å and two steps have gained under 0.03 eV.", "check_against_measurements": {"summary": "This method failed its comparison with measurements on such contacts. Against published electron barriers of 13 contacts on GaN and AlN, it was 1.16 eV off (root mean square), though studies of n-type and p-type layers differ by more than that among themselves. Within one study, the difference between two contacts was 1.00 eV off, which is worse than the 0.42 eV of predicting none. AlGaN₂, BN, most compounds and interface energies are unchecked. That comparison came before the search was made to favour stoichiometric faces, and a rerun of most of its cases was still worse than predicting none. The calculated gaps of GaN and AlN are 3.15 and 5.61 eV, against a measured 3.43 (Liu et al., MRS Proceedings) and 6.02 (Physical Review B 82, 075208, 2010). So these values are this method's, and aren't known to be a real contact's.", "properties": {}}, "notes": ["with one cell, the barrier is that of the arrangement found, and another search could give a different one", "every interface is clean and at 0 K; the search lets the outer 3 to 4 Å of each crystal mix, which for a reactive metal can take up most or all of the contact, as that may be only 11 Å thick", "the search is short and can miss the lowest arrangement, and the barriers have no image lowering or band bending", "the k-mesh is shifted to leave out the zone's centre, so states at a band's very edge aren't sampled; a negative barrier means that the Fermi level lies in the band, and its size is rough", "VASP supplied the band edges' small steps from the k-mesh to the true extrema, and the spin–orbit shift", "in choosing the cells, any more or less N than a stoichiometric face has was priced at whichever end of the semiconductor's range of chemical potentials favours it least"], "caution": "Some of these results are doubtful; see the notes after them.", "electron_barrier_eV": 2.93, "hole_barrier_eV": 2.85, "hse06_band_gap_eV": 5.78, "interface_energy_J_per_m2": 3.52, "interface_energy_with_no_reservoir_J_per_m2": 4.45, "values_are": "means over the cells", "cells_without_a_result": 0, "barrier_standard_error_eV": 0.43, "barrier_standard_error_is": "from the difference between a cell's two interfaces", "chemical_potentials_against_the_elements_eV": {"B": -1.32, "N": -1.32, "Y": -1.23, "Ga": -0.2}, "cells": [{"contact_face": "(001)", "contact_strains_percent": [-3.7, -3.7], "area_angstrom2": 32.6, "formula": "B45Ga24N46Y6", "electron_barrier_eV": 2.93, "hole_barrier_eV": 2.85, "interface_energy_J_per_m2": 3.52, "rough_electron_barriers_at_the_semiconductors_upper_and_lower_faces_from_the_field_in_its_middle_eV": [3.35, 2.5], "k_mesh": [6, 6, 1], "largest_force_eV_per_angstrom": 0.364, "relaxation_settled": false, "thickest_mixed_layer_angstrom": 0.0, "contact_atoms": 30, "contact_atoms_over_3.6_angstrom_from_the_semiconductors": 23, "structure_from_the_learned_potential": {"lattice_angstrom": [[2.555, 5.11, 0.0], [-5.11, 2.555, 0.0], [2.844, -0.888, 35.021]], "species": ["Ga", "Ga", "Ga", "Ga", "Ga", "Ga", "Y", "Y", "N", "N", "N", "B", "B", "B", "B", "B", "N", "N", "N", "N", "N", "B", "B", "B", "B", "B", "N", "N", "N", "N", "N", "B", "B", "B", "B", "B", "N", "N", "N", "N", "N", "B", "B", "B", "B", "B", "N", "N", "N", "N", "N", "B", "B", "B", "B", "B", "N", "N", "N", "N", "N", "B", "B", "B", "B", "B", "N", "N", "N", "N", "N", "B", "B", "B", "B", "B", "N", "N", "N", "N", "N", "B", "B", "B", "B", "B", "N", "N", "N", "N", "N", "B", "B", "B", "B", "B", "N", "N", "N", "Ga", "Y", "Y", "Ga", "Ga", "Ga", "Ga", "Ga", "Ga", "Ga", "Ga", "Ga", "Ga", "Ga", "Y", "Y", "Ga", "Ga", "Ga", "Ga", "Ga", "Ga"], "cartesian_positions_angstrom": [[-0.428, 4.085, -12.618], [-2.868, 5.535, -12.674], [-1.775, 1.608, -12.551], [-4.354, 3.014, -12.586], [-2.375, 3.634, -11.051], [1.362, 4.697, -10.929], [-1.11, 6.273, -9.948], [0.066, 2.047, -9.911], [-3.879, 2.726, -8.19], [-1.254, 2.375, -8.135], [-1.262, 5.119, -8.063], [-2.554, 2.6, -7.398], [-4.813, 2.606, -7.137], [-2.294, 5.122, -7.102], [-0.312, 2.505, -7.094], [-0.269, 5.094, -7.072], [-2.588, 6.417, -6.384], [0.024, 3.803, -6.352], [-2.554, 3.849, -6.332], [0.006, 6.372, -6.326], [0.004, 1.274, -6.295], [1.278, 3.83, -5.412], [-1.295, 1.259, -5.383], [-3.809, 3.848, -5.386], [-1.249, 6.395, -5.368], [-1.303, 3.827, -5.364], [1.272, 5.097, -4.517], [-3.825, 5.118, -4.52], [-1.282, 2.55, -4.514], [-1.279, 5.107, -4.508], [-3.824, 2.558, -4.516], [0.001, 5.107, -3.588], [-2.554, 2.556, -3.589], [-2.557, 5.114, -3.591], [0.005, 0.001, -3.598], [0.004, 2.555, -3.597], [0.0, 6.387, -2.71], [-2.555, 3.832, -2.71], [-2.555, 6.387, -2.71], [0.0, 1.278, -2.71], [0.0, 3.832, -2.71], [1.278, 3.832, -1.807], [-1.278, 1.278, -1.807], [-1.278, 3.832, -1.807], [-1.278, 6.387, -1.807], [-3.832, 3.832, -1.807], [1.278, 5.11, -0.903], [-1.278, 2.555, -0.903], [-1.278, 5.11, -0.903], [-3.832, 2.555, -0.903], [-3.832, 5.11, -0.903], [-2.555, 5.11, 0.0], [0.0, 0.0, 0.0], [0.0, 2.555, 0.0], [0.0, 5.11, 0.0], [-2.555, 2.555, 0.0], [-2.555, 6.387, 0.903], [0.0, 1.278, 0.903], [0.0, 3.832, 0.903], [0.0, 6.387, 0.903], [-2.555, 3.832, 0.903], [-1.278, 3.832, 1.807], [-1.278, 6.387, 1.807], [-3.832, 3.832, 1.807], [1.278, 3.832, 1.807], [-1.278, 1.278, 1.807], [-1.278, 5.11, 2.71], [-3.832, 2.555, 2.71], [-3.832, 5.11, 2.71], [1.278, 5.11, 2.71], [-1.278, 2.555, 2.71], [-0.0, 2.559, 3.597], [0.003, 5.111, 3.604], [-2.555, 2.557, 3.604], [-2.551, 5.116, 3.602], [-0.003, 0.003, 3.612], [0.009, 3.823, 4.499], [-2.562, 3.84, 4.51], [-2.55, 1.283, 4.516], [-2.55, 6.389, 4.521], [-0.019, 1.287, 4.516], [-1.258, 3.817, 5.37], [-3.864, 3.857, 5.399], [1.281, 3.804, 5.402], [-1.255, 6.402, 5.4], [-1.297, 1.29, 5.439], [-1.243, 5.103, 6.262], [-3.846, 2.592, 6.3], [1.253, 2.55, 6.325], [1.262, 5.085, 6.334], [-1.281, 2.581, 6.348], [-0.014, 4.833, 7.108], [-2.538, 4.995, 7.125], [-2.559, 2.957, 7.164], [-5.098, 2.554, 7.25], [-0.02, 2.501, 7.393], [-2.402, 6.183, 8.126], [-0.027, 1.198, 8.184], [-0.096, 3.9, 8.212], [-3.144, 1.668, 8.719], [-2.011, 4.184, 9.506], [1.615, 4.942, 9.692], [-0.717, 6.524, 11.053], [-1.201, 2.114, 12.173], [-0.113, 4.411, 12.289], [-2.879, 5.74, 12.205], [-4.128, 3.433, 12.238], [-0.405, 4.561, 14.75], [-2.796, 6.686, 14.498], [-3.081, 3.671, 14.482], [-1.235, 1.713, 14.666], [-3.403, 1.524, 16.108], [0.665, 2.609, 16.082], [-1.951, 3.93, 17.325], [-0.847, 0.138, 17.302], [-3.43, 1.48, 18.54], [0.563, 2.554, 18.535], [0.197, 4.68, 19.881], [-2.528, 5.192, 20.021], [-1.615, 2.459, 19.985], [-4.787, 2.987, 20.132]]}, "structure_relaxed_in_r2scan": {"lattice_angstrom": [[2.555, 5.11, 0.0], [-5.11, 2.555, 0.0], [2.908, -0.305, 34.817]], "species": ["Ga", "Ga", "Ga", "Ga", "Ga", "Ga", "Y", "Y", "N", "N", "N", "B", "B", "B", "B", "B", "N", "N", "N", "N", "N", "B", "B", "B", "B", "B", "N", "N", "N", "N", "N", "B", "B", "B", "B", "B", "N", "N", "N", "N", "N", "B", "B", "B", "B", "B", "N", "N", "N", "N", "N", "B", "B", "B", "B", "B", "N", "N", "N", "N", "N", "B", "B", "B", "B", "B", "N", "N", "N", "N", "N", "B", "B", "B", "B", "B", "N", "N", "N", "N", "N", "B", "B", "B", "B", "B", "N", "N", "N", "N", "N", "B", "B", "B", "B", "B", "N", "N", "N", "Ga", "Y", "Y", "Ga", "Ga", "Ga", "Ga", "Ga", "Ga", "Ga", "Ga", "Ga", "Ga", "Ga", "Y", "Y", "Ga", "Ga", "Ga", "Ga", "Ga", "Ga"], "cartesian_positions_angstrom": [[-0.333, 4.414, -12.622], [-3.057, 5.395, -12.603], [-1.339, 1.716, -12.532], [-4.092, 2.862, -12.524], [-2.117, 3.61, -11.026], [1.589, 4.704, -10.98], [-0.849, 6.231, -9.871], [0.372, 1.932, -9.693], [-3.863, 2.713, -8.184], [-1.222, 2.34, -8.137], [-1.288, 5.087, -8.076], [-2.519, 2.573, -7.388], [-4.801, 2.594, -7.128], [-2.446, 5.105, -7.203], [-0.141, 2.504, -7.177], [-0.307, 5.086, -7.078], [-2.585, 6.418, -6.368], [-0.006, 3.813, -6.331], [-2.552, 3.84, -6.333], [-0.006, 6.362, -6.325], [0.018, 1.255, -6.288], [1.269, 3.848, -5.437], [-1.288, 1.256, -5.425], [-3.799, 3.84, -5.41], [-1.272, 6.397, -5.405], [-1.312, 3.813, -5.407], [1.274, 5.108, -4.512], [-3.825, 5.118, -4.523], [-1.282, 2.541, -4.516], [-1.291, 5.11, -4.519], [-3.826, 2.552, -4.511], [-0.008, 5.108, -3.612], [-2.554, 2.553, -3.606], [-2.558, 5.114, -3.61], [0.002, -0.0, -3.609], [0.001, 2.555, -3.618], [0.0, 6.387, -2.71], [-2.555, 3.832, -2.71], [-2.555, 6.387, -2.71], [0.0, 1.278, -2.71], [0.0, 3.832, -2.71], [1.278, 3.832, -1.807], [-1.278, 1.278, -1.807], [-1.278, 3.832, -1.807], [-1.278, 6.387, -1.807], [-3.832, 3.832, -1.807], [1.278, 5.11, -0.903], [-1.278, 2.555, -0.903], [-1.278, 5.11, -0.903], [-3.832, 2.555, -0.903], [-3.832, 5.11, -0.903], [-2.555, 5.11, 0.0], [0.0, 0.0, 0.0], [0.0, 2.555, 0.0], [0.0, 5.11, 0.0], [-2.555, 2.555, 0.0], [-2.555, 6.387, 0.903], [0.0, 1.278, 0.903], [0.0, 3.832, 0.903], [0.0, 6.387, 0.903], [-2.555, 3.832, 0.903], [-1.278, 3.832, 1.807], [-1.278, 6.387, 1.807], [-3.832, 3.832, 1.807], [1.278, 3.832, 1.807], [-1.278, 1.278, 1.807], [-1.278, 5.11, 2.71], [-3.832, 2.555, 2.71], [-3.832, 5.11, 2.71], [1.278, 5.11, 2.71], [-1.278, 2.555, 2.71], [-0.002, 2.546, 3.609], [0.004, 5.113, 3.616], [-2.556, 2.558, 3.616], [-2.552, 5.112, 3.616], [-0.005, 0.004, 3.618], [0.006, 3.819, 4.497], [-2.555, 3.836, 4.511], [-2.549, 1.286, 4.521], [-2.549, 6.392, 4.518], [-0.011, 1.279, 4.522], [-1.258, 3.816, 5.393], [-3.857, 3.844, 5.423], [1.281, 3.811, 5.416], [-1.259, 6.4, 5.421], [-1.291, 1.286, 5.455], [-1.245, 5.102, 6.28], [-3.832, 2.58, 6.315], [1.262, 2.556, 6.33], [1.278, 5.085, 6.342], [-1.279, 2.574, 6.353], [-0.004, 4.844, 7.107], [-2.538, 5.015, 7.142], [-2.552, 2.885, 7.171], [-5.09, 2.566, 7.259], [-0.006, 2.497, 7.389], [-2.404, 6.174, 8.162], [-0.023, 1.202, 8.199], [-0.068, 3.939, 8.228], [-3.168, 1.626, 8.74], [-2.002, 4.122, 9.534], [1.652, 4.945, 9.738], [-0.712, 6.51, 11.121], [-1.184, 2.199, 12.125], [-0.079, 4.433, 12.36], [-2.912, 5.618, 12.245], [-4.242, 3.301, 12.395], [-0.14, 5.026, 14.708], [-2.603, 6.93, 14.434], [-2.826, 4.114, 14.382], [-1.019, 2.09, 14.598], [-3.196, 1.979, 15.991], [0.823, 3.028, 15.993], [-1.737, 4.33, 17.246], [-0.65, 0.55, 17.226], [-3.224, 1.823, 18.457], [0.806, 2.966, 18.475], [0.398, 5.028, 19.801], [-2.314, 5.46, 20.018], [-1.328, 2.664, 19.829], [-4.483, 3.337, 20.038]]}}], "notes_on_the_results": {"notes": ["the relaxation of cell 1 stopped before it had settled, so those values aren't a fully relaxed interface's", "the search could add or remove atoms at the chemical potentials given, as if from a reservoir, and the interface energy includes what that gained; had the two crystals been their only source, with pure elements left over, the same cells would give 4.45 J/m², or less if those elements reacted in turn"]}, "run_times": ["structure search with the learned potential PET-MAD (121 atoms): 875 s on 16 vCPUs (AMD EPYC).", "r²SCAN relaxation in our DFT code (121 atoms): 325 s on 16 vCPUs (Intel Xeon).", "r²SCAN single point in our DFT code (121 atoms): 281 s on 16 vCPUs (AMD EPYC)."]}